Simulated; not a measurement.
{"formula": "C4H3KN2O4", "space_group": "C2/c", "property": "surface energy and band edges", "of": {"face": "(0 1 0)", "termination": "O, with C at 0.15 Å beneath it as cut"}, "method": {"name": "r²SCAN+rVV10 on a slab, with HSE06 for the band edges that are marked so", "program": "dft", "known_error": "In our tests on ten faces, ionisation energies were on average 0.4 eV off in HSE06 and 0.8 in r²SCAN, and up to 1.1 and 1.7 too low (MgO), and seven faces' affinities 0.3 and 0.4 eV off on average, and up to 0.9 and 1.2; the surface energy is untested."}, "notes": ["The band edges are the crystal's own, and leave out the face's states in the gap.", "The cut breaks 4.3 C–C (1.44 Å) and 4.3 K–O (2.67 Å) bonds per nm², for the two new faces together.", "The slab is bare and stoichiometric. A learned potential (PET-OMat) chose its cut and starting positions, from which r²SCAN+rVV10 relaxed it, with its middle held. A reconstruction may have been missed.", "The remaining notes are on the crystal's structure and ground state.", "The gap in r²SCAN+rVV10 is typically 20 to 30% too narrow, by our tests."], "caution": "Some of these results are doubtful; see the notes after them.", "values": {"surface_energy_J_per_m2": 0.31, "ionisation_energy_eV": 6.28, "electron_affinity_eV": 3.06, "ionisation_energy_hse06_eV": 6.72, "electron_affinity_hse06_eV": 2.63, "gap_at_face_eV": 2.92, "filled_surface_states_above_valence_top_eV": 0.3, "tensile_surface_stress_averaged_over_directions_N_per_m": -0.3, "outer_atoms_move_out_from_slab_middle_A": {"O": -0.45}}, "structure": {"cell": {"a": 8.48, "b": 13.359, "c": 11.119, "beta": 99.58}, "sites": [["K", "8f", 0.1378, 0.0931, 0.4389], ["C", "8f", 0.1326, 0.2795, 0.8717], ["C", "8f", 0.1698, 0.1747, 0.8637], ["C", "8f", 0.1891, 0.3494, 0.1964], ["C", "8f", 0.2175, 0.3648, 0.8424], ["O", "8f", 0.0912, 0.1084, 0.904], ["O", "8f", 0.1101, 0.2686, 0.5484], ["O", "8f", 0.1299, 0.4469, 0.872], ["O", "8f", 0.1593, 0.1211, 0.1985], ["N", "8f", 0.0008, 0.3174, 0.9154], ["N", "8f", -0.0062, 0.4146, 0.9156], ["H", "8f", 0.0843, 0.3057, 0.1567], ["H", "8f", 0.163, 0.4291, 0.1887], ["H", "8f", 0.2162, 0.3275, 0.2924]], "relaxed_in": "r²SCAN+rVV10", "starting_structure": "a measured one from the Crystallography Open Database", "slab": {"atoms": 168, "thickness_A": 20.0, "surface_cell": {"a": 8.48, "b": 11.12, "gamma": 99.6}}}, "ground_state": {"method": "r²SCAN+rVV10", "program": "dft", "energy_above_hull_meV_per_atom": 446, "magnetic_order": "none"}, "notes_on_the_results": {"notes": ["Relaxing moves H atoms by up to 2.2 Å, so the values are of a face that has rearranged, and may no longer end as it was cut.", "Another cut of this face gives 0.17 J/m²."]}, "run_times": {"this_property": ["The learned potential PET-OMat, first guess at the structure, which DFT may not use (56 atoms): 38 s on 4 vCPUs (AMD EPYC).", "The learned potential PET-OMat, screening and relaxations of candidate slabs, 4 runs: from 6.0 min (at most 128 atoms, 1 face) to 15 min (at most 200 atoms, 6 faces) on 16 vCPUs, summing to 44 min.", "r²SCAN+rVV10 single point, 20 runs: from 14 s (56 atoms, 3×3×3 k-mesh) to 58 min (280 atoms, 4 k-points, cell with vacuum) on 16 vCPUs, summing to 2.2 h.", "r²SCAN+rVV10 single point (280 atoms, 25 k-points, cell with vacuum): 68 min on 32 vCPUs (AMD EPYC).", "r²SCAN+rVV10 relaxation in a fixed cell, unconverged (168 atoms, 4 k-points, cell with vacuum, 50 steps): 2.1 h on 16 vCPUs (AMD EPYC).", "r²SCAN+rVV10 relaxation in a fixed cell, 10 runs (cell with vacuum): from 5.0 min (56 atoms, 9 k-points, 18 steps) to 1.8 h (280 atoms, 4 k-points, 9 steps) on 16 vCPUs, summing to 3.7 h.", "r²SCAN+rVV10 single point with band energies (280 atoms, 4 k-points, bands at 12 k-points, cell with vacuum): 30 min on 32 vCPUs (AMD EPYC).", "r²SCAN+rVV10 single point with band energies, 6 runs: from 15 s (56 atoms, 12 k-points, bands at 1 k-point) to 8.5 min (168 atoms, 6 k-points, bands at 17 k-points, cell with vacuum) on 16 vCPUs, summing to 21 min.", "HSE06 single point with band energies (56 atoms, 12 k-points, bands at 2 k-points): 5.5 min on 16 vCPUs (AMD EPYC).", "HSE06 single point (168 atoms, 2 k-points, cell with vacuum): 17 min on 32 vCPUs (AMD EPYC).", "HSE06 single point, 4 runs (4 k-points, cell with vacuum): from 4.3 min (56 atoms) to 40 min (112 atoms) on 16 vCPUs (AMD EPYC), summing to 84 min.", "Together these used 232 vCPU-hours.", "These runs were for 5 cuts of its faces together."]}}